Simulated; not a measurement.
{"formula": "LiSr2CeTe4", "space_group": "P2/m", "property": "relaxed structure and formation energy", "method": {"name": "r²SCAN+rVV10", "program": "dft", "known_error": "On compounds with a large volume per atom in our tests, it missed measured formation enthalpies by 0.06 eV per atom and volumes by 1.7% on average. Its competing phases and elements may have used any of our builds. Put on one zero, their energies agreed within 0.13 meV per atom in nine of ten, but about one magnetic run in fifty ended in another state."}, "notes": ["A learned potential took the relaxation's first steps, and DFT finished it. No distortion of lower symmetry was looked for, except any that an order of spins or orbitals brings, so the crystal may be unstable against one.", "The values with spin–orbit coupling rest on a further run, with no atom moved and the spins started along c. All the others leave it out.", "The hull is built from a list of measured and predicted phases of these elements, in the same method. Most of those were relaxed by a learned potential and then loosely by DFT, which in a few left the potential's cell as it was.", "A label such as Sr1 counts that element's sites, in the structure's order.", "The formation energy is relative to bcc Li, fcc Sr (ferromagnetic in r²SCAN+rVV10, unlike the real metal; the moments lower that metal by about 8 meV per Sr atom), fcc Ce and trigonal Te.", "Our list of phases has no other structure of this formula, so none was compared.", "r²SCAN leaves the 4f electron of trivalent Ce at the Fermi level, which can make an insulator a metal. A partly filled 4f shell has several states in r²SCAN, and a calculation can end in one that is up to 0.1 eV per atom above the lowest.", "Its gap is called direct or indirect in the zone of the magnetic cell, which is twice as large as the crystal's primitive cell and folds its bands.", "r²SCAN+rVV10 can choose the wrong magnetic order, or give one to a crystal that really has none.", "The moment on Ce is the spin alone, without the orbital moment, which opposes the spin and is usually larger."], "caution": "Some of these results are doubtful; see the notes after them.", "values": {"formation_energy_eV_per_atom": -1.745, "energy_above_hull_meV_per_atom": 39, "cohesive_energy_eV_per_atom": 4.23, "band_gap_eV": 0.84, "gap_is_direct": true, "least_direct_gap_eV": 0.84, "density_g_per_cm3": 5.06, "volume_Å3_per_atom": 34.16, "magnetic_order": "antiferromagnetic", "kind_of_order_is_decided_in_this_method": false, "net_moment_μB_per_formula_unit": 0.0, "formation_energy_with_spin_orbit_eV_per_atom": -1.737, "band_gap_with_spin_orbit_eV": 0.78, "dimensions_of_bonding": 3, "is_polar": false, "nearest_neighbours_Å": {"Li–Te": 3.13, "Ce–Te": 3.16, "Sr–Te": 3.29}, "neighbours": {"Li": "6 Te (2 at 3.13 and 4 at 3.19 Å) [LiTe₆ octahedron]", "Sr1": "6 Te (2 at 3.29 and 4 at 3.31 Å) [SrTe₆ octahedron, angles 87 to 93°]", "Sr2": "6 Te at 3.32 Å [SrTe₆ octahedron]", "Ce": "6 Te (2 at 3.16 and 4 at 3.21 Å) [CeTe₆ octahedron]", "Te1": "1 Li at 3.13 Å, 2 Ce at 3.21 Å and 3 Sr (2 at 3.31 and 1 at 3.32 Å)", "Te2": "1 Ce at 3.16 Å, 2 Li at 3.19 Å and 3 Sr (1 at 3.29 and 2 at 3.32 Å)"}, "lowest_mixture_of_other_formulas": [{"formula": "SrTe", "space_group": "Fm-3m", "share_of_atoms": 0.5, "formation_energy_eV_per_atom": -2.04, "structure_is_from": "the Materials Project"}, {"formula": "Ce2Te3", "space_group": "Pnma", "share_of_atoms": 0.312, "formation_energy_eV_per_atom": -1.74, "structure_is_from": "the Materials Project"}, {"formula": "Li2Te", "space_group": "Fm-3m", "share_of_atoms": 0.188, "formation_energy_eV_per_atom": -1.178, "structure_is_from": "the Materials Project"}], "energy_above_that_mixture_meV_per_atom": 39}, "structure": {"cell": {"a": 7.889, "b": 4.619, "c": 7.934, "beta": 109.05}, "sites": [["Li", "1a", 0, 0, 0], ["Sr", "1f", 0, 0.5, 0.5], ["Sr", "1g", 0.5, 0, 0.5], ["Ce", "1e", 0.5, 0.5, 0], ["Te", "2m", 0.25, 0, 0.7648], ["Te", "2n", 0.2448, 0.5, 0.2349]], "relaxed_in": "r²SCAN+rVV10", "before_relaxation": {"source": "a calculated one from the Alexandria database", "space_group": "P2/m", "cell": {"a": 7.933, "b": 4.639, "c": 7.967, "beta": 109.08}, "sites": [["Li", "1a", 0, 0, 0], ["Sr", "1f", 0, 0.5, 0.5], ["Sr", "1g", 0.5, 0, 0.5], ["Ce", "1e", 0.5, 0.5, 0], ["Te", "2m", 0.2513, 0, 0.7664], ["Te", "2n", 0.2447, 0.5, 0.2327]]}}, "notes_on_the_results": {"notes": ["Through its 6 Te, Li shares edges with 2 Li, 6 Sr and 4 Ce, and corners with 6 Sr. Through its 6 Te, Sr1 shares edges with 4 Li, 6 Sr and 2 Ce, and corners with 6 Ce. Through its 6 Te, Sr2 shares edges with 2 Li, 6 Sr and 4 Ce, and corners with 6 Li. Through its 6 Te, Ce shares edges with 4 Li, 6 Sr and 2 Ce, and corners with 6 Sr.", "The magnetic order is undecided, since the lowest states are too close to rank with confidence.", "Beside the open 4f shell of trivalent Ce, the gap in r²SCAN+rVV10 usually opens at the 4f levels, and one of this size was typically a third of HSE06's in our tests."]}, "run_times": {"relaxation_and_ground_state": ["The learned potential PET-MAD, first guess at the structure, which DFT may not use (8 atoms): 12 s on 4 vCPUs (AMD EPYC).", "r²SCAN+rVV10 single point, 7 runs (8 atoms, spin-polarised): from 34 s (48 k-points, light settings) to 2.6 min (60 k-points, light settings) on 4 vCPUs (Intel Xeon), summing to 9.4 min.", "r²SCAN+rVV10 single point, 11 runs (spin-polarised): from 22 s (16 atoms, 24 k-points, light settings) to 71 s (32 atoms, 16 k-points, light settings) on 16 vCPUs, summing to 7.7 min.", "r²SCAN+rVV10 single point (32 atoms, 40 k-points, spin-polarised): 17 min on 32 vCPUs (Intel Xeon).", "r²SCAN+rVV10 relaxation, 4 runs (spin-polarised): from 43 s (8 atoms, 128 k-points, 2 steps) to 2.7 min (8 atoms, 80 k-points, 5 steps) on 16 vCPUs, summing to 7.3 min.", "r²SCAN+rVV10 relaxation, 2 runs (32 atoms, spin-polarised, 2 steps): 28 min (24 k-points) and 29 min (40 k-points) on 32 vCPUs (Intel Xeon).", "r²SCAN+rVV10 single point (8 atoms, 48 k-points, light settings): 18 s on 4 vCPUs (Intel Xeon).", "r²SCAN+rVV10 single point (32 atoms, 16 k-points, spin-polarised, light settings): 41 s on 16 vCPUs (Intel Xeon).", "r²SCAN+rVV10 relaxation, 2 runs (32 atoms, spin-polarised, 2 steps): 1.7 min (24 k-points) and 2.4 min (40 k-points) on 16 vCPUs (Intel Xeon).", "r²SCAN+rVV10 single point with band energies, 3 runs (16 atoms, spin-polarised): from 66 s (72 k-points, bands at 35 k-points) to 1.9 min (72 k-points, bands at 86 k-points) on 16 vCPUs (Intel Xeon), summing to 4.2 min.", "r²SCAN+rVV10+SOC single point with band energies (16 atoms, 24 k-points, bands at 11 k-points): 5.5 min on 16 vCPUs (Intel Xeon).", "Together these used 48 vCPU-hours."]}}